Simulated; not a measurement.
{"formula": "LiMn(CO3)2", "space_group": "P-1", "property": "refractive index and optical absorption", "method": {"name": "r²SCAN+U by independent particles, moved to HSE06's gap, without excitons, local fields, phonons or spin–orbit coupling", "program": "dft", "known_error": "We have no test on magnets, and in our tests on 54 other crystals with direct gaps over 1.2 eV, it missed the refractive index measured below the gap by 3% on average."}, "notes": ["In a magnet one shift for all transitions is crude, and those within an ion's own shell, which colour many such crystals, are missing.", "The onsets share the error of HSE06's gap. In our tests on 44 magnetic insulators of 3d metals, HSE06 missed the measured gap, mostly an edge of absorption, by 0.7 eV on average, and was usually too wide.", "The remaining notes are on the crystal's structure and ground state.", "In our tests on oxides, the gap in r²SCAN with a U missed measured ones by 0.5 eV on average, and was about as often too wide as too narrow.", "r²SCAN+U can choose the wrong magnetic order, or give one to a crystal that really has none."], "values": {"refractive_index_at_long_wavelengths": 1.87, "electronic_permittivity": 3.49, "refractive_index_at_589_nm": 1.93, "refractive_index_at_589_nm_by_polarisation": {"at 42° from c": 1.65, "at 55° from b": 1.98, "at 21° from a": 2.14}, "birefringence_at_long_wavelengths": 0.417, "birefringence_at_589_nm": 0.489, "abbe_number": 15, "onset_of_direct_absorption_at_1_per_μm_eV": 3.05, "onset_above_band_gap_eV": 0.07, "onset_of_direct_absorption_at_10_per_μm_eV": 3.77, "direct_absorption_at_589_nm_per_μm": 0, "efficiency_of_an_ideal_solar_cell_0.5_μm_thick_by_direct_absorption_percent": 2.1}, "structure": {"cell": {"a": 4.531, "b": 4.646, "c": 5.608, "alpha": 68.12, "beta": 66.43, "gamma": 61.99}, "sites": [["Li", "1a", 0, 0, 0], ["Mn", "1h", 0.5, 0.5, 0.5], ["C", "2i", 0.2308, 0.2534, 0.2639], ["O", "2i", 0.0505, 0.4784, 0.7294], ["O", "2i", 0.2426, 0.9847, 0.2483], ["O", "2i", 0.4931, 0.73, 0.7327]], "relaxed_in": "r²SCAN+U (U = 1.7 eV on Mn)", "starting_structure": "a calculated one from the Materials Project"}, "ground_state": {"method": "r²SCAN+U", "program": "dft", "energy_above_hull_meV_per_atom": 0, "magnetic_order": "antiferromagnetic"}, "notes_on_the_results": {"notes": ["Every transition is moved up by 1.52 eV, which makes the least direct gap 3.05 eV, as in HSE06. The band gap in HSE06 is 2.98 eV, and without phonons nothing is absorbed between the two.", "The transition across r²SCAN+U's least direct gap is weak: its Kane energy 2|p|²/m is 0.01 eV, as a mean over polarisations. No transition at that point up to 3.0 eV higher has a mean Kane energy of 1 eV.", "The polarisations' onsets lie close together: their spread, from where one reaches 1 per μm to where all do, is 0.06 eV.", "Up to 10 eV, the mean ε₂, smoothed by 0.1 eV, has 5 peaks, of which the lowest in energy and the most prominent are 3.6 at 4.0 eV, 1.3 at 5.2 eV, 2.5 at 7.2 eV and 2.9 at 9.0 eV.", "Sunlight (AM1.5G) offers 2.0 mA/cm² above the band gap of 2.98 eV, of which a film 500 nm thick on a mirror, with no reflection at its front, absorbs 0.9 by direct transitions. With only the radiative loss of a perfect absorber with that gap, a film's efficiency would be 2.1%."]}, "run_times": {"this_property": ["HSE06 single point with band energies (20 atoms, 48 k-points, bands at 8 k-points, spin-polarised): 37 s on 16 vCPUs (AMD EPYC).", "r²SCAN+U single point with independent-particle optics (20 atoms, 216 k-points, 108-point k-mesh for the optics, 119 bands, k·p interpolation between the k-points, spin-polarised): 43 s on 16 vCPUs (AMD EPYC).", "r²SCAN+U single point with independent-particle optics (20 atoms, 216 k-points, 1 k-point for the optics, 37 empty bands, spin-polarised): 61 s on 16 vCPUs (AMD EPYC).", "Together these used 38 vCPU-minutes."]}}